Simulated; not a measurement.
{"formula": "Na5Cr3F14", "space_group": "P2_1/c", "property": "relaxed structure and formation energy", "method": {"name": "r²SCAN+U (U = 1 eV on Cr)", "program": "dft", "known_error": "On oxides and halides with a U in our tests, it missed measured formation enthalpies by 0.03 eV per atom and volumes by 1% on average. Its competing phases and elements may have used any of our builds. Put on one zero, their energies agreed within 0.13 meV per atom in nine of ten, but about one magnetic run in fifty ended in another state."}, "notes": ["The hull is built from a list of measured and predicted phases of these elements, in the same method. Most of those were relaxed by a learned potential and then loosely by DFT, which in a few left the potential's cell as it was.", "The energies of the metals with a U, and of O₂, F₂ and Cl₂, each have a shift that is fitted to measured formation enthalpies.", "In our tests on fluorides of Cr and Co, the method favoured the metal's higher valence by about 0.2 eV per metal atom, which bears on the energy above the hull.", "A label such as Na1 counts that element's sites, in the structure's order.", "The formation energy is relative to bcc Na, Cr's fitted energy and F₂'s fitted energy.", "Our list of phases has no other structure of this formula, so none was compared.", "In our tests on five chlorides and bromides, the gap in r²SCAN with a U was up to 1.5 eV too narrow. We have tested no fluoride, whose gap may be several eV too narrow.", "r²SCAN+U can choose the wrong magnetic order, or give one to a crystal that really has none."], "caution": "Some of these results are doubtful; see the notes after them.", "structure": {"cell": {"a": 7.242, "b": 7.169, "c": 12.626, "beta": 124.38}, "sites": [["Na", "2a", 0, 0, 0], ["Na", "4e", 0.0101, 0.2314, 0.7361], ["Na", "4e", 0.4903, 0.6907, 0.2498], ["Cr", "2b", 0.5, 0, 0], ["Cr", "2c", 0, 0, 0.5], ["Cr", "2d", 0.5, 0, 0.5], ["F", "4e", 0.1052, 0.6601, 0.1431], ["F", "4e", 0.1491, 0.2097, 0.6086], ["F", "4e", 0.1819, 0.5038, 0.3842], ["F", "4e", 0.255, 0.5847, 0.0035], ["F", "4e", 0.3028, 0.0522, 0.3234], ["F", "4e", 0.4554, 0.5674, 0.63], ["F", "4e", 0.4811, 0.2478, 0.5495]], "relaxed_in": "r²SCAN+U (U = 1 eV on Cr)", "before_relaxation": {"source": "a measured one from the Crystallography Open Database", "space_group": "P2_1/c", "cell": {"a": 7.271, "b": 7.225, "c": 12.709, "beta": 124.22}, "sites": [["Na", "2a", 0, 0, 0], ["Na", "4e", 0.024, 0.2308, 0.7434], ["Na", "4e", 0.4835, 0.7047, 0.2519], ["Cr", "2b", 0.5, 0, 0], ["Cr", "2c", 0, 0, 0.5], ["Cr", "2d", 0.5, 0, 0.5], ["F", "4e", 0.1048, 0.6644, 0.1346], ["F", "4e", 0.1535, 0.1999, 0.6095], ["F", "4e", 0.1922, 0.5118, 0.3851], ["F", "4e", 0.2531, 0.5719, 0], ["F", "4e", 0.3147, 0.0401, 0.3242], ["F", "4e", 0.4493, 0.5597, 0.6271], ["F", "4e", 0.4664, 0.247, 0.5343]]}}, "values": {"formation_energy_eV_per_atom": -3.072, "energy_above_hull_meV_per_atom": 6, "band_gap_eV": 3.32, "gap_is_direct": true, "least_direct_gap_eV": 3.32, "density_g_per_cm3": 3.3, "volume_Å3_per_atom": 12.3, "magnetic_order": "antiferromagnetic", "kind_of_order_is_decided_in_this_method": false, "net_moment_μB_per_formula_unit": 0.0, "dimensions_of_bonding": 3, "is_polar": false, "nearest_neighbours_Å": {"Cr–F": 1.89, "Na–F": 2.22}, "neighbours": {"Na1": "8 F (4 at 2.39 to 2.46 and 4 at 2.77 to 2.87 Å) [distorted NaF₈ cube; 4 more F at 3.39 to 3.49 Å]", "Na2": "7 F (5 at 2.25 to 2.34 and 2 at 2.72 to 2.81 Å) [2 more F at 3.17 to 3.26 Å]", "Na3": "7 F at 2.22 to 2.68 Å", "Cr1, Cr2 and Cr3": "6 F at 1.89 to 1.94 Å [CrF₆ octahedron, angles 83 to 97°]", "F1, F5 and F6": "1 Cr at 1.89 to 1.90 Å and 3 Na (2 at 2.22 to 2.38 and 1 at 2.77 to 2.87 Å)", "F2 and F3": "1 Cr at 1.91 Å and 3 Na at 2.29 to 2.46 Å", "F4": "2 Cr at 1.90 and 1.92 Å (143° apart) and 2 Na at 2.68 and 2.72 Å", "F7": "2 Cr at 1.91 and 1.94 Å (137° apart) and 1 Na at 2.46 Å"}, "shortest_distances_of_other_pairs_Å": {"Na–Cr": 3.38, "Na–Na": 3.51, "Cr–Cr": 3.58}, "lowest_mixture_of_other_formulas": [{"formula": "NaCrF4", "space_group": "P2_1/c", "share_of_atoms": 0.545, "formation_energy_eV_per_atom": -3.074, "structure_is_from": "the Materials Project"}, {"formula": "Na3CrF6", "space_group": "P2_1/c", "share_of_atoms": 0.455, "formation_energy_eV_per_atom": -3.083, "structure_is_from": "the Materials Project"}], "energy_above_that_mixture_meV_per_atom": 6}, "measured": ["Measured at an unlisted temperature: a = 7.271 Å, b = 7.225 Å, c = 12.709 Å and β = 124.22° (Powder Diffraction, 2003; COD 1507763). The relaxed volume is 2.0% smaller. In the measured cell, the relaxed fractional coordinates put every atom within 0.16 Å of its measured place.", "Measured on Na5Cr3F14 (chiolite): saturation moment per atom 0.135 μB (4.2 K).", "Measured on Na5Cr3F14 (α): saturation moment per atom 0.135 μB (powder, extrapolated to 0 K).", "Measured: volume 12.55 Å³/atom (293 K, diffraction)."], "notes_on_the_results": {"notes": ["DFT reaches this structure both by itself and after a learned potential has taken the relaxation's first steps. No distortion of lower symmetry was looked for, except any that an order of spins or orbitals brings, so the crystal may be unstable against one.", "The lowest orders that were compared lie within 1 meV per magnetic atom of each other, so in this method the crystal would order only below about 10 K, if at all, unless other pairs of spins couple more strongly.", "Through its 8 F, Na1 shares edges with 8 Na and 4 Cr. Through its 7 F, Na2 shares edges with 5 Na and 2 Cr, and corners with 3 Na and 4 Cr. Through its 7 F, Na3 shares edges with 3 Na and 3 Cr, and corners with 5 Na and 3 Cr. Through its 6 F, Cr1 shares edges with 4 Na, and corners with 6 Na and 2 Cr (Cr–F–Cr 137°). Through its 6 F, Cr2 shares edges with 6 Na, and corners with 4 Na and 2 Cr (Cr–F–Cr 143°). Through its 6 F, Cr3 shares edges with 4 Na, and corners with 4 Na and 4 Cr (Cr–F–Cr 137 to 143°).", "The relaxed crystal is itself among the listed phases, one from the Materials Project, and the Materials Project or the COD lists a sample in its space group.", "The magnetic order is undecided, since the lowest states are too close to rank with confidence.", "The gap depends on the order: in r²SCAN+U and on the same k-points, another state, with a net moment of 3.0 μB per formula unit, has a gap that is 0.06 eV narrower.", "Occupations of the d shells' natural orbitals, out of 1 for each spin, with U = 1 eV on Cr: Cr1, majority 0.98 × 2, 0.97, 0.26, 0.22 and minority 0.21, 0.18, 0.10, 0.09, 0.08; Cr2, majority 0.98 × 2, 0.97, 0.26, 0.22 and minority 0.21, 0.18, 0.10, 0.09, 0.08; Cr3, majority 0.98, 0.97 × 2, 0.26, 0.22 and minority 0.21, 0.19, 0.10, 0.09, 0.08.", "The band gap is direct, at the zone-boundary point k = (0, 0, 0.5). The conduction bands are as low at Γ, to within 0.01 eV. Here k is in the reciprocal axes of the conventional cell."]}, "run_times": {"relaxation_and_ground_state": ["The learned potential PET-OMat, first guess at the structure, which DFT may not use (44 atoms): 10 s on 4 vCPUs (AMD EPYC).", "r²SCAN+U single point, 3 runs (44 atoms, spin-polarised): from 32 s (24 k-points) to 86 s (72 k-points) on 4 vCPUs, summing to 2.5 min.", "r²SCAN+U single point, 50 runs: from 13 s (44 atoms, 24 k-points, light settings) to 55 s (44 atoms, 72 k-points, spin-polarised) on 16 vCPUs (AMD EPYC), summing to 22 min.", "r²SCAN+U relaxation (44 atoms, 18 k-points, spin-polarised, 6 steps): 49 s on 16 vCPUs (AMD EPYC).", "r²SCAN+U relaxation (44 atoms, 12 k-points, spin-polarised, 5 steps): 70 s on 4 vCPUs (Intel Xeon 6975P-C).", "r²SCAN+U single point with band energies (44 atoms, 72 k-points, bands at 79 k-points, spin-polarised): 5 s on one H100 GPU.", "r²SCAN+U single point with band energies (44 atoms, 72 k-points, bands at 37 k-points, spin-polarised): 44 s on 16 vCPUs (AMD EPYC).", "Together these used 6.4 vCPU-hours and 5 s of an H100."]}}